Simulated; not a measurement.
{"formula": "Al2O3", "space_group": "Pna2_1", "property": "point defect", "of": {"defect": "O vacancy", "site": ["O", "4a", 0.0186, 0.1685, 0.1411]}, "method": {"name": "HSE06 supercell at one k-point, with the atoms held where r²SCAN left them after a search in PBEsol, and corrected for its size", "program": "VASP 6.6.1, with our DFT code for the band gap and the permittivities, and pydefect 0.10.1 for the correction", "known_error": "Seven anion vacancies' levels were 0.5 eV from measured ones on average."}, "notes": ["Only the nearest neighbours are listed, so longer bonds may be left out.", "The remaining notes are on the crystal's structure and ground state.", "A real form can lie above another if it is made at high pressure or temperature. DFT can also misrank two forms, as r²SCAN puts rutile above anatase, and hcp Co above bcc.", "The gap in r²SCAN is typically 20 to 30% too narrow, by our tests."], "caution": "Some of these results are doubtful; see the notes after them.", "structure": {"cell": {"a": 4.837, "b": 8.312, "c": 8.937}, "sites": [["Al", "4a", 0.1732, 0.0305, 0], ["Al", "4a", 0.1837, 0.66, 0.0098], ["Al", "4a", 0.1861, 0.346, 0.7881], ["Al", "4a", 0.177, 0.3476, 0.2007], ["O", "4a", 0.0204, 0.8243, 0.1288], ["O", "4a", 0.0216, 0.4881, 0.6353], ["O", "4a", 0.0186, 0.1685, 0.1411], ["O", "4a", 0.1567, 0.6686, 0.3742], ["O", "4a", 0.157, 0.999, 0.4054], ["O", "4a", 0.1567, 0.3388, 0.3997]], "relaxed_in": "r²SCAN", "starting_structure": "a measured one from the Crystallography Open Database"}, "values": {"host_band_gap_eV": 7.0, "stable_charges": [2, 1, 0, -1], "transition_levels": [{"charges": "+2/+1", "above_valence_band_eV": 3.08, "below_conduction_band_eV": 3.92}, {"charges": "+1/0", "above_valence_band_eV": 3.27, "below_conduction_band_eV": 3.73}, {"charges": "0/-1", "above_valence_band_eV": 6.55, "below_conduction_band_eV": 0.45}]}, "ground_state": {"method": "r²SCAN", "program": "our DFT code", "energy_above_hull_meV_per_atom": 25, "magnetic_order": "none"}, "notes_on_the_results": {"notes": ["Charges from +2 to −2 were calculated, in a supercell of 80 atoms whose images lie 9.6 Å apart. There, at one mean-value k-point, away from Γ, VASP relaxed 16 defect structures with PBEsol, and then, with r²SCAN, the best at each charge that the defect held. A relaxation stops, often at its first step in the second functional, once it is predicted to gain under 4 meV more in the first or 8 meV in the second, and that gain is counted. One that runs out of steps may have up to 50 meV left. The size correction (after Kumagai and Oba) uses a static permittivity of 11.0 to 11.5 by axis. Of three sites it is on the one that is lowest at a charge of +2, by 0.07 and 1.08 eV in PBEsol. Its other charges were started only there, and on another site its levels may differ. Of the six sites that O has, only three were calculated.", "VASP then ran HSE06 on five of the defect's structures and on the perfect cell, with the atoms held. Those are the states that were stable in r²SCAN or might become so, and the hybrid hasn't tested any other charge. The valence-band top is the perfect cell's highest level, moved by r²SCAN's step from its k-point to the true top, and the gap of 7.0 eV is HSE06's by our DFT code.", "As the Fermi level rises through the gap, the defect's charge goes from +2 to +1, then 0, then −1. (+2/+1) lies 3.08 eV above the valence-band top and 3.92 eV below the conduction-band bottom. (+1/0) lies 3.27 eV above the valence-band top and 3.73 eV below the conduction-band bottom. (0/−1) lies 6.55 eV above the valence-band top and 0.45 eV below the conduction-band bottom.", "Counting from the valence-band top, the study from r²SCAN's energies, in the same gap, has (+2/+1) at 3.06 eV; (+1/0) at 3.39 eV; (0/−1) at 6.59 eV.", "At a charge of +2, one Al atom nearby moves 1.2 Å away from the site, and then has 6 O at 1.77 to 2.15 Å. At a charge of +1, with one unpaired electron and 43% of the atoms' spin on one Al, one Al atom nearby moves 1.2 Å away from the site, and then has 5 O at 1.77 to 2.10 Å. At a charge of 0, its 3 nearest Al (at first 1.74 to 1.86 Å away) move by up to 0.1 Å outwards and 0.2 Å inwards. At a charge of −1, with one unpaired electron and 54% of the atoms' spin on three Al, its 3 nearest Al (at first 1.74 to 1.86 Å away) move by up to 0.3 Å inwards.", "The charge +1 is stable by only 0.09 eV, which is within this method's error, so it may not be stable at all. HSE06 often makes so wide a gap too narrow, by a few tenths of an eV or, in the widest, by over 2 eV, so levels may lie further from one edge or both than is given, and one just inside the true gap may be missed.", "The remaining notes are on the crystal's structure and ground state.", "The crystal lies 25 meV per atom above another structure of this formula, a measured one (COD 2300448) in space group R-3c."]}, "run_times": {"this_property": ["Our DFT code, r²SCAN single point (40 atoms, 24 k-points): 17 s on 4 vCPUs (AMD EPYC).", "Our DFT code, HSE06 single point (40 atoms, 16 k-points): 67 s on 16 vCPUs (AMD EPYC).", "Our DFT code, r²SCAN single point with band energies (40 atoms, 54 k-points, bands at 4 k-points): 10 s on 16 vCPUs (AMD EPYC).", "Our DFT code, r²SCAN DFPT Γ-point phonons, permittivity and Born charges with their ground state (40 atoms, 24 k-points, further k-points of its own for the field's response): 94 s on 16 vCPUs (AMD EPYC).", "pydefect, finite-size charge corrections, 20 runs: 1 to 4 s each on 4 vCPUs, summing to 43 s.", "Its runs, timed or not, include those on the perfect crystal, and the semilocal search for the defect's structures."]}}